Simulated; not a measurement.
{"formula": "La3Al2CrO9", "space_group": "P-3m1", "property": "orbital make-up of the electronic states", "method": {"name": "r²SCAN+U (U = 1 eV on Cr), with Löwdin's projections of the states", "program": "our DFT code", "known_error": "In our tests on eleven compounds of Cr to Ni, VASP's U, which acts on other orbitals than our DFT code's, gave the d states 1 to 9 points more of the valence edge, in one made the lowest empty state another band's, and moved the d states' centre up by up to 0.4 eV and the anion's p down by up to 0.6 in the five where those were compared, while another choice of orbitals often changes a share by 10 to 60% of itself."}, "notes": ["Our DFT code projects the states on free atoms' orbitals, made orthogonal by Löwdin's method, and our own script averages over energy, so counts and shares are approximate.", "A shell's centre is the mean energy of the middle 80% of its filled states, over all its element's atoms, and its marks are the means around their 10% and 90% points. Its count includes its share of the bonds, so a formally empty shell has one too.", "What a shell has below the lowest energy that is counted, as in the 2s bands of N, O and F, is left out, so its count can be short.", "Energies are from the valence-band top, and states are counted down to −12 eV. A shell may have gaps between its marks, so its centre is a mean and needn't be a level. Weight in a distant band can pull a mark far out, and the centre too.", "The U lowers the filled states of the shell that it acts on and raises the empty ones, so these figures depend on its size.", "The shares of the highest filled and the lowest empty state are means over any states that are degenerate with them. Those within 0.3 eV can differ, since a flatter band nearby can outweigh that state.", "The rest of the states lies in shells that aren't named, such as most elements' outer s, or in no orbital, as between the atoms. Most metals' empty p shells aren't projected on, so their neighbours' counts and shares take in part of that weight.", "The d shell of La is wide enough to take in part of the neighbours' states, so its weight in the filled states can be too high.", "The f shell of La is empty in the free atom, so its count is mixed in from other states, and its weight in the filled states depends much on the projection.", "r²SCAN puts the empty f levels of La too low, so their share of the lowest empty states can be too high.", "The remaining notes are on the crystal's structure and ground state.", "In our tests on oxides, the gap in r²SCAN with a U missed measured ones by 0.5 eV on average, and was about as often too wide as too narrow.", "r²SCAN+U can choose the wrong magnetic order, or give one to a crystal that really has none."], "structure": {"cell": {"a": 5.396, "c": 6.615}, "sites": [["La", "1a", 0, 0, 0], ["La", "2d", "1/3", "2/3", 0.3344], ["Al", "2d", "1/3", "2/3", 0.8379], ["Cr", "1b", 0, 0, 0.5], ["O", "3e", 0.5, 0, 0], ["O", "6i", 0.1699, 0.8301, 0.6714]], "relaxed_in": "r²SCAN+U (U = 1 eV on Cr)", "starting_structure": "a calculated one from the Alexandria database"}, "values": {"filled_shells": {"La 5d": {"electrons_per_atom": 1.1, "centre_eV": -3.67, "lower_mark_eV": -5.5, "upper_mark_eV": -1.7}, "La 4f": {"electrons_per_atom": 0.2, "centre_eV": -2.62, "lower_mark_eV": -5.0, "upper_mark_eV": -1.2}, "Al 3p": {"electrons_per_atom": 0.6, "centre_eV": -4.96, "lower_mark_eV": -6.2, "upper_mark_eV": -2.9}, "Cr 3d": {"electrons_per_atom": 4.1, "centre_eV": -2.33, "lower_mark_eV": -5.2, "upper_mark_eV": -0.1}, "O 2p": {"electrons_per_atom": 5.0, "centre_eV": -3.26, "lower_mark_eV": -5.6, "upper_mark_eV": -1.5}}, "shares_within_0.3_eV_of_the_valence_band_top_percent": {"Cr 3d": 60, "O 2p": 33, "La 5d": 4, "La 4f": 1, "the rest": 2}, "shares_within_0.3_eV_of_the_conduction_band_bottom_percent": {"La 5d": 84, "La 4f": 8, "O 2p": 1, "Cr 3d": 1, "the rest": 6}, "shares_of_the_highest_filled_state_percent": {"Cr 3d": 59, "O 2p": 34, "La 5d": 3, "La 4f": 1, "the rest": 2}, "shares_of_the_lowest_empty_state_percent": {"La 5d": 93, "the rest": 7}}, "ground_state": {"method": "r²SCAN+U", "program": "our DFT code", "energy_above_hull_meV_per_atom": 16, "magnetic_order": "antiferromagnetic"}, "run_times": {"this_property": ["Our DFT code, r²SCAN+U single point with density of states (30 atoms, 6×6×6 k-mesh, 12×12×12 k-mesh for the density of states, spin-polarised): 3.3 min on 16 vCPUs (AMD EPYC)."]}}